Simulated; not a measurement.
{"formula": "MoRuRhPt", "space_group": "Pmmm", "property": "plasma frequency and Fermi velocity", "method": {"name": "r²SCAN", "program": "The DFT code and BoltzTraP2 26.3.1", "known_error": "In our tests on 28 metals, its plasma frequencies missed the measured ones by 13% in the median and were mostly too high, most of all in the magnets Fe and FeSn, at 1.7 and 2.6 times the measured."}, "notes": ["BoltzTraP2 interpolated the bands from 1377 irreducible k-points. The sums over the Fermi surface are at 300 K, without spin–orbit coupling. The plasma frequency is Drude's, unscreened. All electrons are taken to have one mean free path λ, which isn't calculated. Correlations that make electrons heavier are left out."], "values": {"plasma_frequency_eV": 6.08, "rms_fermi_velocity_1e5_m_per_s": 4.76, "resistivity_times_mean_free_path_1e-16_ohm_m2": 6.96, "lowest_plasma_frequency_eV": 6.02, "highest_plasma_frequency_eV": 6.16, "resistivity_times_mean_free_path_along_best_axis_1e-16_ohm_m2": 6.82, "resistivity_times_mean_free_path_along_worst_axis_1e-16_ohm_m2": 7.16}, "structure": {"cell": {"a": 3.777, "b": 3.84, "c": 3.96}, "sites": [["Mo", "1a", 0, 0, 0], ["Ru", "1f", 0.5, 0.5, 0], ["Rh", "1d", 0.5, 0, 0.5], ["Pt", "1g", 0, 0.5, 0.5]], "relaxed_in": "r²SCAN", "starting_structure": "a calculated one from the Alexandria database"}, "ground_state": {"method": "r²SCAN", "program": "dft", "energy_above_hull_meV_per_atom": 77, "magnetic_order": "none"}, "notes_on_the_results": {"notes": ["The plasma frequency is 6.16 eV along c, 6.05 along a and 6.02 along b, with a root mean square of 6.08. On their own k-mesh, these sums have 0.89 states per eV and atom at the Fermi level.", "The resistivity times λ is 6.82 × 10⁻¹⁶ Ω m² along a, 6.92 along b and 7.16 along c, with a harmonic mean of 6.96."]}, "run_times": {"this_property": ["r²SCAN single point with band energies, 4 runs (4 atoms, 700 k-points): from 14 s to 19 s (both of those: bands at 320 k-points) on 4 vCPUs, summing to 67 s.", "r²SCAN single point with band energies (4 atoms, 700 k-points, bands at 1,377 k-points): 8 s on 16 vCPUs (AMD EPYC).", "BoltzTraP2, band interpolation and Boltzmann transport, 3 runs (4 atoms, 8 bands): from 14 s (221 irreducible k-points) to 25 s (1,377 irreducible k-points) on 4 vCPUs (AMD EPYC), summing to 55 s.", "Together these used 10 vCPU-minutes."]}}